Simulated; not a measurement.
{"formula": "SrSc4Mg5", "space_group": "P4/mmm", "property": "orbital make-up of the electronic states", "method": {"name": "r²SCAN, with Löwdin's projections of the states", "program": "our DFT code", "known_error": "In our tests on 61 crystals, our DFT code and VASP agreed within 0.05 eV on a centre and 1 point on a share nine times in ten, but another choice of orbitals often changes a share by 10 to 60% of itself, and typically moves a centre by 0.1 eV, or by 0.3 for an early metal's d and 0.7 for a metal's p."}, "notes": ["Our DFT code projects the states on free atoms' orbitals, made orthogonal by Löwdin's method, and our own script averages over energy, so counts and shares are approximate.", "A shell's centre is the mean energy of the middle 80% of its filled states, over all its element's atoms, and its marks are the means around their 10% and 90% points. Its count includes its share of the bonds, so a formally empty shell has one too.", "Energies are from the Fermi level, and states are counted down to −17 eV. A shell may have gaps between its marks, so its centre is a mean and needn't be a level. Weight in a distant band can pull a mark far out, and the centre too.", "Densities of states are of both spins, and are converged to about 5%, except beside narrow peaks and in dips. Those at the Fermi level are averaged over about 0.1 eV, so beside a steep edge they take in its tail.", "The rest of the states lies in shells that aren't named, such as most elements' outer s, or in no orbital, as between the atoms. Most metals' empty p shells aren't projected on, so their neighbours' counts and shares take in part of that weight.", "The empty d shell of Sr is projected on for the shares, and not for the counts.", "The d shells of Sr and Sc are wide enough to take in part of the neighbours' states, so their weight in the filled states and at the Fermi level can be too high."], "caution": "The crystal's structure or ground state is in some doubt; see the notes after the results.", "structure": {"cell": {"a": 3.666, "c": 19.027}, "sites": [["Sr", "1a", 0, 0, 0], ["Sc", "2g", 0, 0, 0.2228], ["Sc", "2g", 0, 0, 0.4076], ["Mg", "1d", 0.5, 0.5, 0.5], ["Mg", "2h", 0.5, 0.5, 0.1305], ["Mg", "2h", 0.5, 0.5, 0.3147]], "relaxed_in": "r²SCAN", "starting_structure": "a calculated one from the Alexandria database"}, "values": {"filled_shells": {"Sc 3d": {"electrons_per_atom": 2.1, "centre_eV": -0.88, "lower_mark_eV": -2.5, "upper_mark_eV": -0.1}}, "states_at_the_fermi_level_per_eV_per_atom": 0.88, "mean_states_per_eV_per_atom_in_ranges_from_the_fermi_level": {"−1.5 to 0 eV": 0.8, "−0.3 to 0 eV": 1.03, "0 to 0.3 eV": 0.87, "0 to 1.5 eV": 0.93}, "shares_at_the_fermi_level_percent": {"Sc 3d": 59, "Sr 4d": 13, "the rest": 28}, "states_at_the_fermi_level_per_eV_per_atom_of_its_element": {"Sr 4d": 1.11, "Sc 3d": 1.3}}, "ground_state": {"method": "r²SCAN", "program": "our DFT code", "energy_above_hull_meV_per_atom": 42, "magnetic_order": "ferrimagnetic", "kind_of_order_is_decided_in_this_method": false}, "notes_on_the_results": {"notes": ["Within 1.5 eV of the Fermi level the density of states, per eV and atom and averaged over about 0.1 eV, is highest (1.71) at the upper end of that range. Within 1.5 eV of the Fermi level it is lowest (0.41) at the lower end of that range.", "The remaining notes are on the crystal's structure and ground state.", "The magnetic order is undecided, since the lowest states are too close to rank with confidence. DFT often gives a metal weak moments that the real one lacks, so this one's may not be real."]}, "run_times": {"this_property": ["Our DFT code, r²SCAN single point with density of states, 2 runs (20 atoms, 150 k-points, 648-point k-mesh for the density of states, spin-polarised): 2.9 to 3.0 min each on 16 vCPUs (AMD EPYC).", "Of these, the runs added for the analysis of the shells (methods run: r²SCAN) used 47 vCPU-minutes.", "Of these, the runs added for the analysis of the Fermi level (methods run: r²SCAN) used 48 vCPU-minutes.", "A calculation may also rest on runs that weren't added for it."]}}